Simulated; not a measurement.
{"formula": "Na2Cd2PoO6", "space_group": "C2/m", "property": "relaxed structure and formation energy", "method": {"name": "r²SCAN", "program": "our DFT code", "known_error": "On oxides and halides in our tests, it missed measured formation enthalpies by 0.07 eV per atom and volumes by 1% on average."}, "notes": ["A learned potential took the relaxation's first steps, and DFT finished it. No distortion of lower symmetry was looked for, except any that an order of spins or orbitals brings, so the crystal may be unstable against one.", "The values with spin–orbit coupling rest on a further run, with no atom moved. All the others leave it out. In our tests on six compounds, our DFT code and VASP differed by 0.01 eV per atom on average in the coupling's effect on the formation energy.", "The hull is built from a list of measured and predicted phases of these elements, in the same method. Most of those were relaxed by a learned potential and then loosely by DFT, which in a few left the potential's cell as it was.", "Without spin–orbit coupling, which lowers free atoms of Tl, Pb, Bi and Po, the cohesive energy is too high.", "The density takes Po's mass number as 209.", "A label such as O1 counts that element's sites, in the structure's order.", "Our list of phases has no other structure of this formula, so none was compared.", "Nearly all the compounds of Po from which the hull is built are copies of like elements' compounds, so a missing competing phase is likelier than usual.", "Polonium has no stable isotope, so this crystal is radioactive.", "The gap of an oxide of Zn, Cd, In or tetravalent Sn in r²SCAN is often half the real one."], "structure": {"cell": {"a": 5.864, "b": 9.744, "c": 5.848, "beta": 110.48}, "sites": [["Na", "4g", 0, 0.1765, 0], ["Cd", "4h", 0, 0.3383, 0.5], ["Po", "2c", 0, 0, 0.5], ["O", "4i", 0.2179, 0, 0.2907], ["O", "8j", 0.2151, 0.1543, 0.7118]], "relaxed_in": "r²SCAN", "before_relaxation": {"source": "a guess, made by putting other elements into another crystal's structure, with its cell estimated from like compounds, by learned potentials and a fit to DFT's volumes", "space_group": "C2/m", "cell": {"a": 5.873, "b": 9.741, "c": 5.82, "beta": 110.29}, "sites": [["Na", "4g", 0, 0.1786, 0], ["Cd", "4h", 0, 0.339, 0.5], ["Po", "2c", 0, 0, 0.5], ["O", "4i", 0.2195, 0, 0.2895], ["O", "8j", 0.2141, 0.1553, 0.7121]]}}, "values": {"formation_energy_eV_per_atom": -1.288, "energy_above_hull_meV_per_atom": 12, "cohesive_energy_eV_per_atom": 3.42, "band_gap_eV": 1.2, "gap_is_direct": false, "least_direct_gap_eV": 1.27, "density_g_per_cm3": 6.11, "volume_Å3_per_atom": 14.23, "magnetic_order": "none", "formation_energy_with_spin_orbit_eV_per_atom": -1.222, "band_gap_with_spin_orbit_eV": 1.22, "least_direct_gap_with_spin_orbit_eV": 1.3, "dimensions_of_bonding": 3, "is_polar": false, "nearest_neighbours_Å": {"Po–O": 2.06, "Cd–O": 2.29, "Na–O": 2.44}, "neighbours": {"Na": "6 O (4 at 2.44 and 2 at 2.53 Å) [NaO₆ octahedron, angles 74 to 98°]", "Cd": "6 O (2 at 2.29, 2 at 2.30 and 2 at 2.40 Å) [CdO₆ octahedron, angles 76 to 102°]", "Po": "6 O (2 at 2.06 and 4 at 2.07 Å) [PoO₆ octahedron, angles 87 to 93°]", "O1": "1 Po at 2.06 Å, 2 Cd at 2.30 Å and 2 Na at 2.44 Å", "O2": "1 Po at 2.07 Å, 2 Cd at 2.29 and 2.40 Å and 2 Na at 2.44 and 2.53 Å"}, "shortest_distances_of_other_pairs_Å": {"Cd–Cd": 3.15, "Na–Na": 3.26, "Cd–Po": 3.3, "Na–Cd": 3.32, "Na–Po": 3.39}, "lowest_mixture_of_other_formulas": [{"formula": "Cd3PoO6", "space_group": "R-3", "share_of_atoms": 0.455, "formation_energy_eV_per_atom": -1.109, "structure_is_by_analogy": true}, {"formula": "Na4PoO5", "space_group": "P-1", "share_of_atoms": 0.455, "formation_energy_eV_per_atom": -1.5, "structure_is_by_analogy": true}, {"formula": "CdO", "space_group": "Fm-3m", "share_of_atoms": 0.091, "formation_energy_eV_per_atom": -1.257, "structure_is_from": "the Materials Project"}], "energy_above_that_mixture_meV_per_atom": 12}, "notes_on_the_results": {"notes": ["Through its 6 O, Na shares edges with 3 Na, 4 Cd and 2 Po, and corners with 4 Cd and 2 Po. Through its 6 O, Cd shares edges with 4 Na, 3 Cd and 3 Po, and corners with 4 Na. Through its 6 O, Po shares edges with 4 Na and 6 Cd, and corners with 4 Na.", "The formation energy is relative to bcc Na, hcp Cd, simple cubic Po and O₂ molecules.", "The relaxed crystal is itself among the listed phases, one built by analogy with a form of Na₂Cd₂TeO₆.", "No moments survive from a start with parallel spins.", "The band gap is indirect, from the zone-boundary point k = (0, 1, 0) to Γ. The least direct gap lies at Γ. Here k is in the reciprocal axes of the conventional cell."]}, "run_times": {"relaxation_and_ground_state": ["The learned potential PET-MAD, first guess at the structure, which DFT may not use (11 atoms): 11 s on 4 vCPUs (Intel Xeon).", "Our DFT code, r²SCAN single point, 3 runs (11 atoms): from 7 s (32 k-points) to 38 s (63 k-points, spin-polarised) on 4 vCPUs (Intel Xeon), summing to 77 s.", "Our DFT code, r²SCAN relaxation (11 atoms, 63 k-points, 9 steps): 86 s on 4 vCPUs (Intel Xeon).", "Our DFT code, r²SCAN single point with band energies (11 atoms, 63 k-points, bands at 135 k-points): 11 s on 16 vCPUs (Intel Xeon).", "Our DFT code, r²SCAN single point with band energies, 2 runs (11 atoms, 63 k-points): 15 s (bands at 20 k-points) and 18 s (bands at 10 k-points) on 4 vCPUs (Intel Xeon).", "Our DFT code, r²SCAN+SOC single point with band energies (11 atoms, 32 k-points, bands at 12 k-points): 29 s on 16 vCPUs (Intel Xeon).", "Together these used 24 vCPU-minutes."]}}